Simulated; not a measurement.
{"formula": "Rb2NiF4", "space_group": "I4/mmm", "property": "relaxed structure and formation energy", "method": {"name": "r²SCAN+U (U = 2.4 eV on Ni)", "program": "dft", "known_error": "On oxides and halides with a U in our tests, it missed measured formation enthalpies by 0.03 eV per atom and volumes by 1% on average. Its competing phases and elements may have used any of our builds. Put on one zero, their energies agreed within 0.13 meV per atom in nine of ten, but about one magnetic run in fifty ended in another state."}, "notes": ["A learned potential took the relaxation's first steps, and DFT finished it. No distortion of lower symmetry was looked for, except any that an order of spins or orbitals brings, so the crystal may be unstable against one.", "The hull is built from a list of measured and predicted phases of these elements, in the same method. Most of those were relaxed by a learned potential and then loosely by DFT, which in a few left the potential's cell as it was.", "The energies of the metals with a U, and of O₂, F₂ and Cl₂, each have a shift that is fitted to measured formation enthalpies.", "In our tests on fluorides of Cr and Co, the method favoured the metal's higher valence by about 0.2 eV per metal atom, which bears on the energy above the hull.", "A label such as F1 counts that element's sites, in the structure's order.", "The formation energy is relative to bcc Rb, Ni's fitted energy and F₂'s fitted energy.", "Its gap is called direct or indirect in the zone of the magnetic cell, which is twice as large as the crystal's primitive cell and folds its bands.", "In our tests on five chlorides and bromides, the gap in r²SCAN with a U was up to 1.5 eV too narrow. We have tested no fluoride, whose gap may be several eV too narrow.", "r²SCAN+U can choose the wrong magnetic order, or give one to a crystal that really has none."], "values": {"formation_energy_eV_per_atom": -2.741, "energy_above_hull_meV_per_atom": 0, "band_gap_eV": 5.13, "gap_is_direct": false, "least_direct_gap_eV": 5.2, "density_g_per_cm3": 4.43, "volume_Å3_per_atom": 16.37, "magnetic_order": "antiferromagnetic", "kind_of_order_is_decided_in_this_method": true, "net_moment_μB_per_formula_unit": 0.0, "dimensions_of_bonding": 3, "is_polar": false, "nearest_neighbours_Å": {"Ni–F": 2.0, "Rb–F": 2.84}, "neighbours": {"Rb": "9 F (1 at 2.84, 4 at 2.87 and 4 at 2.89 Å)", "Ni": "6 F (2 at 2.00 and 4 at 2.04 Å) [NiF₆ octahedron]", "F1": "2 Ni at 2.04 Å (180° apart) and 4 Rb at 2.87 Å", "F2": "1 Ni at 2.00 Å and 5 Rb (1 at 2.84 and 4 at 2.89 Å)"}, "shortest_distances_of_other_pairs_Å": {"Rb–Ni": 3.52}, "lowest_mixture_of_other_formulas": [{"formula": "Rb3Ni2F7", "space_group": "I4/mmm", "share_of_atoms": 0.857, "formation_energy_eV_per_atom": -2.703, "structure_is_by_analogy": true}, {"formula": "RbF", "space_group": "Fm-3m", "share_of_atoms": 0.143, "formation_energy_eV_per_atom": -2.881, "structure_is_from": "the Materials Project"}], "energy_above_that_mixture_meV_per_atom": -13}, "structure": {"cell": {"a": 4.09, "c": 13.699}, "sites": [["Rb", "4e", 0, 0, 0.3535], ["Ni", "2a", 0, 0, 0], ["F", "4c", 0, 0.5, 0], ["F", "4e", 0, 0, 0.1462]], "relaxed_in": "r²SCAN+U (U = 2.4 eV on Ni)", "before_relaxation": {"source": "a calculated one from the Materials Project", "space_group": "I4/mmm", "cell": {"a": 4.084, "c": 13.658}, "sites": [["Rb", "4e", 0, 0, 0.3535], ["Ni", "2a", 0, 0, 0], ["F", "4c", 0, 0.5, 0], ["F", "4e", 0, 0, 0.1462]]}}, "notes_on_the_results": {"notes": ["Through its 6 F, Ni shares corners with 4 Ni (Ni–F–Ni 180°). That count leaves out Rb.", "Learned potentials relaxed some other structures of this formula and put them higher, and DFT didn't calculate them. The nearest is in space group Imma, and is estimated to lie about 155 meV per atom higher.", "The relaxed crystal is itself among the listed phases, one from the Materials Project, and the Materials Project or the COD lists a sample in its space group.", "Occupations of the d shells' natural orbitals, out of 1 for each spin, with U = 2.4 eV on Ni: Ni, majority 1.00 × 4, 0.99 and minority 1.00 × 3, 0.11, 0.10."]}, "run_times": {"relaxation_and_ground_state": ["r²SCAN+U single point, 7 runs: from 5 s (7 atoms, 72 k-points, light settings) to 12 s (7 atoms, 400 k-points, spin-polarised) on 4 vCPUs (AMD EPYC), summing to 57 s.", "r²SCAN+U single point (14 atoms, 200 k-points, spin-polarised): 9 s on 16 vCPUs (AMD EPYC).", "r²SCAN+U relaxation (7 atoms, 72 k-points, spin-polarised, 6 steps): 12 s on 4 vCPUs (AMD EPYC).", "r²SCAN+U single point with band energies, 2 runs (14 atoms, 200 k-points, spin-polarised): 10 s (bands at 30 k-points) and 14 s (bands at 73 k-points) on 16 vCPUs (AMD EPYC).", "Together these used 13 vCPU-minutes."]}}